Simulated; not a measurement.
{"series": "Ions by the loss of O from Si(O)X, in the gas", "what_changes": "the ligand X", "about": "These values are gathered from the members' own records, and the series may have further members that aren't given here. A pair of members is compared in the methods that have both. The methods disagree on it if two put it in opposite orders, each by more than any stated margin, and it's otherwise too close to tell if one is within that margin. Signs are counted likewise. A percentage is null where the mean size is within the margin. Agreement between methods doesn't show that they're right.", "quantities": [{"quantity": "the threshold at 0 K of dissociative attachment, with the electron on what is lost, in eV", "methods_and_checks": ["A threshold is the least energy that an electron has to bring for the parts at rest, with no barrier or resonance calculated, and a negative one means that the step gives out energy. Single points in PySCF, in a triple-zeta basis with diffuse functions (quadruple zeta for CCSD(T)), on ωB97X-D3(BJ) structures, with a shared spin–orbit shift and, unless the value is vertical, zero-point energy. A member may never have been made. Each ion has the lowest form that any start reached. Other isomers weren't searched for, and may lie lower. Thresholds of attachment aren't checked against measurements."], "members": [{"member": "e⁻ + Si(O)H → SiH + O⁻ (X = H)", "ωB97M-V": 4.5, "PBE0-D3(BJ)": 4.53, "r²SCAN-D4": 4.74, "B2GP-PLYP-D3(BJ)": 4.64, "CCSD(T)": 4.57}, {"member": "e⁻ + Si(O)Me → SiMe + O⁻ (X = Me)", "ωB97M-V": 4.61, "PBE0-D3(BJ)": 4.64, "r²SCAN-D4": 4.83, "B2GP-PLYP-D3(BJ)": 4.75, "CCSD(T)": 4.67}, {"member": "e⁻ + SiOF → SiF + O⁻ (X = F)", "ωB97M-V": 4.13, "PBE0-D3(BJ)": 4.18, "r²SCAN-D4": 4.41, "B2GP-PLYP-D3(BJ)": 4.27, "CCSD(T)": 4.23}, {"member": "e⁻ + SiOCl → SiCl + O⁻ (X = Cl)", "ωB97M-V": 4.08, "PBE0-D3(BJ)": 4.12, "r²SCAN-D4": 4.33, "B2GP-PLYP-D3(BJ)": 4.22, "CCSD(T)": 4.17}, {"member": "e⁻ + SiOBr → SiBr + O⁻ (X = Br)", "ωB97M-V": 4.1, "PBE0-D3(BJ)": 4.12, "r²SCAN-D4": 4.33, "B2GP-PLYP-D3(BJ)": 4.23, "CCSD(T)": 4.18}, {"member": "e⁻ + SiOI → SiI + O⁻ (X = I)", "ωB97M-V": 4.15, "PBE0-D3(BJ)": 4.15, "r²SCAN-D4": 4.34, "B2GP-PLYP-D3(BJ)": 4.27, "CCSD(T)": 4.21}, {"member": "e⁻ + SiO(OH) → Si(OH) + O⁻ (X = OH, hydroxo)", "ωB97M-V": 4.16, "PBE0-D3(BJ)": 4.22, "r²SCAN-D4": 4.42, "B2GP-PLYP-D3(BJ)": 4.31, "CCSD(T)": 4.26}], "agreement": {"margin": 0.05, "all methods": {"on_each_member's_sign": {"agree": 7, "disagree": 0}, "on_each_pair's_order": {"agree": 13, "disagree": 0, "too_close_to_tell": 8}}, "PBE0-D3(BJ) against ωB97M-V": {"on_each_member's_sign": {"agree": 7, "disagree": 0}, "on_each_pair's_order": {"agree": 13, "disagree": 0, "too_close_to_tell": 8}, "mean_difference": 0.0329, "mean_absolute_difference_as_percent_of_the_mean_size": 0.8, "mean_absolute_difference_in_changes_between_members_as_percent_of_their_mean_size": 10.3}, "r²SCAN-D4 against ωB97M-V": {"on_each_member's_sign": {"agree": 7, "disagree": 0}, "on_each_pair's_order": {"agree": 13, "disagree": 0, "too_close_to_tell": 8}, "mean_difference": 0.239, "mean_absolute_difference_as_percent_of_the_mean_size": 5.6, "mean_absolute_difference_in_changes_between_members_as_percent_of_their_mean_size": 15.3}, "B2GP-PLYP-D3(BJ) against ωB97M-V": {"on_each_member's_sign": {"agree": 7, "disagree": 0}, "on_each_pair's_order": {"agree": 13, "disagree": 0, "too_close_to_tell": 8}, "mean_difference": 0.137, "mean_absolute_difference_as_percent_of_the_mean_size": 3.2, "mean_absolute_difference_in_changes_between_members_as_percent_of_their_mean_size": 4.5}, "CCSD(T) against ωB97M-V": {"on_each_member's_sign": {"agree": 7, "disagree": 0}, "on_each_pair's_order": {"agree": 13, "disagree": 0, "too_close_to_tell": 8}, "mean_difference": 0.08, "mean_absolute_difference_as_percent_of_the_mean_size": 1.9, "mean_absolute_difference_in_changes_between_members_as_percent_of_their_mean_size": 9.1}}}, {"quantity": "the threshold at 0 K of dissociative ionisation, in eV", "methods_and_checks": ["A threshold is the least energy that an electron has to bring for the parts at rest, with no barrier or resonance calculated, and a negative one means that the step gives out energy. Single points in PySCF, in a triple-zeta basis with diffuse functions (quadruple zeta for CCSD(T)), on ωB97X-D3(BJ) structures, with a shared spin–orbit shift and, unless the value is vertical, zero-point energy. A member may never have been made. Each ion has the lowest form that any start reached. Other isomers weren't searched for, and may lie lower. The check that follows covers only the members that are marked as within it. On 16 measured thresholds of dissociative ionisation (of halomethanes, three hydrides and three carbonyls), ωB97M-V is off by a mean of 0.25 eV (2.1%), which passes the limit of 3% that was set beforehand, as do its trends."], "members": [{"member": "e⁻ + Si(O)H → SiH⁺ + O + 2 e⁻ (X = H)", "ωB97M-V": 13.7, "PBE0-D3(BJ)": 13.98, "r²SCAN-D4": 14.43, "B2GP-PLYP-D3(BJ)": 13.88, "CCSD(T)": 13.88}, {"member": "e⁻ + Si(O)Me → SiMe⁺ + O + 2 e⁻ (X = Me)", "ωB97M-V": 12.87, "PBE0-D3(BJ)": 13.1, "r²SCAN-D4": 13.49, "B2GP-PLYP-D3(BJ)": 13.07, "CCSD(T)": 13.08}, {"member": "e⁻ + SiOF → SiF⁺ + O + 2 e⁻ (X = F)", "ωB97M-V": 12.76, "PBE0-D3(BJ)": 13.07, "r²SCAN-D4": 13.46, "B2GP-PLYP-D3(BJ)": 12.98, "CCSD(T)": 12.98}, {"member": "e⁻ + SiOCl → SiCl⁺ + O + 2 e⁻ (X = Cl)", "ωB97M-V": 12.67, "PBE0-D3(BJ)": 12.93, "r²SCAN-D4": 13.3, "B2GP-PLYP-D3(BJ)": 12.87, "CCSD(T)": 12.86}, {"member": "e⁻ + SiOBr → SiBr⁺ + O + 2 e⁻ (X = Br)", "ωB97M-V": 12.67, "PBE0-D3(BJ)": 12.88, "r²SCAN-D4": 13.24, "B2GP-PLYP-D3(BJ)": 12.84, "CCSD(T)": 12.84}, {"member": "e⁻ + SiOI → SiI⁺ + O + 2 e⁻ (X = I)", "ωB97M-V": 12.7, "PBE0-D3(BJ)": 12.84, "r²SCAN-D4": 13.19, "B2GP-PLYP-D3(BJ)": 12.8, "CCSD(T)": 12.78}, {"member": "e⁻ + SiO(OH) → Si(OH)⁺ + O + 2 e⁻ (X = OH, hydroxo)", "ωB97M-V": 12.06, "PBE0-D3(BJ)": 12.36, "r²SCAN-D4": 12.72, "B2GP-PLYP-D3(BJ)": 12.28, "CCSD(T)": 12.28}], "agreement": {"margin": 0.05, "all methods": {"on_each_member's_sign": {"agree": 7, "disagree": 0}, "on_each_pair's_order": {"agree": 17, "disagree": 0, "too_close_to_tell": 4}}, "PBE0-D3(BJ) against ωB97M-V": {"on_each_member's_sign": {"agree": 7, "disagree": 0}, "on_each_pair's_order": {"agree": 17, "disagree": 0, "too_close_to_tell": 4}, "mean_difference": 0.247, "mean_absolute_difference_as_percent_of_the_mean_size": 1.9, "mean_absolute_difference_in_changes_between_members_as_percent_of_their_mean_size": 13.7}, "r²SCAN-D4 against ωB97M-V": {"on_each_member's_sign": {"agree": 7, "disagree": 0}, "on_each_pair's_order": {"agree": 17, "disagree": 0, "too_close_to_tell": 4}, "mean_difference": 0.629, "mean_absolute_difference_as_percent_of_the_mean_size": 4.9, "mean_absolute_difference_in_changes_between_members_as_percent_of_their_mean_size": 18.9}, "B2GP-PLYP-D3(BJ) against ωB97M-V": {"on_each_member's_sign": {"agree": 7, "disagree": 0}, "on_each_pair's_order": {"agree": 18, "disagree": 0, "too_close_to_tell": 3}, "mean_difference": 0.184, "mean_absolute_difference_as_percent_of_the_mean_size": 1.4, "mean_absolute_difference_in_changes_between_members_as_percent_of_their_mean_size": 8.9}, "CCSD(T) against ωB97M-V": {"on_each_member's_sign": {"agree": 7, "disagree": 0}, "on_each_pair's_order": {"agree": 18, "disagree": 0, "too_close_to_tell": 3}, "mean_difference": 0.181, "mean_absolute_difference_as_percent_of_the_mean_size": 1.4, "mean_absolute_difference_in_changes_between_members_as_percent_of_their_mean_size": 10.2}}}, {"quantity": "the threshold at 0 K of dissociative attachment, with the electron on what remains, in eV", "methods_and_checks": ["A threshold is the least energy that an electron has to bring for the parts at rest, with no barrier or resonance calculated, and a negative one means that the step gives out energy. Single points in PySCF, in a triple-zeta basis with diffuse functions (quadruple zeta for CCSD(T)), on ωB97X-D3(BJ) structures, with a shared spin–orbit shift and, unless the value is vertical, zero-point energy. A member may never have been made. Each ion has the lowest form that any start reached. Other isomers weren't searched for, and may lie lower. Thresholds of attachment aren't checked against measurements."], "members": [{"member": "e⁻ + Si(O)H → SiH⁻ + O (X = H)", "ωB97M-V": 4.84, "PBE0-D3(BJ)": 4.55, "r²SCAN-D4": 4.77, "B2GP-PLYP-D3(BJ)": 4.87, "CCSD(T)": 4.72}, {"member": "e⁻ + Si(O)Me → SiMe⁻ + O (X = Me)", "ωB97M-V": 5.38, "PBE0-D3(BJ)": 5.1, "r²SCAN-D4": 5.32, "B2GP-PLYP-D3(BJ)": 5.37, "CCSD(T)": 5.23}, {"member": "e⁻ + SiOF → SiF⁻ + O (X = F)", "ωB97M-V": 4.85, "PBE0-D3(BJ)": 4.6, "r²SCAN-D4": 4.87, "B2GP-PLYP-D3(BJ)": 4.88, "CCSD(T)": 4.79}, {"member": "e⁻ + SiOCl → SiCl⁻ + O (X = Cl)", "ωB97M-V": 4.43, "PBE0-D3(BJ)": 4.18, "r²SCAN-D4": 4.46, "B2GP-PLYP-D3(BJ)": 4.44, "CCSD(T)": 4.34}, {"member": "e⁻ + SiOBr → SiBr⁻ + O (X = Br)", "ωB97M-V": 4.33, "PBE0-D3(BJ)": 4.07, "r²SCAN-D4": 4.34, "B2GP-PLYP-D3(BJ)": 4.32, "CCSD(T)": 4.22}, {"member": "e⁻ + SiOI → SiI⁻ + O (X = I)", "ωB97M-V": 4.2, "PBE0-D3(BJ)": 3.94, "r²SCAN-D4": 4.21, "B2GP-PLYP-D3(BJ)": 4.21, "CCSD(T)": 4.09}, {"member": "e⁻ + SiO(OH) → Si(OH)⁻ + O (X = OH, hydroxo)", "ωB97M-V": 5.32, "PBE0-D3(BJ)": 5.07, "r²SCAN-D4": 5.33, "B2GP-PLYP-D3(BJ)": 5.35, "CCSD(T)": 5.24}], "agreement": {"margin": 0.05, "all methods": {"on_each_member's_sign": {"agree": 7, "disagree": 0}, "on_each_pair's_order": {"agree": 19, "disagree": 0, "too_close_to_tell": 2}}, "PBE0-D3(BJ) against ωB97M-V": {"on_each_member's_sign": {"agree": 7, "disagree": 0}, "on_each_pair's_order": {"agree": 19, "disagree": 0, "too_close_to_tell": 2}, "mean_difference": -0.263, "mean_absolute_difference_as_percent_of_the_mean_size": 5.5, "mean_absolute_difference_in_changes_between_members_as_percent_of_their_mean_size": 3.2}, "r²SCAN-D4 against ωB97M-V": {"on_each_member's_sign": {"agree": 7, "disagree": 0}, "on_each_pair's_order": {"agree": 19, "disagree": 0, "too_close_to_tell": 2}, "mean_difference": -0.00714, "mean_absolute_difference_as_percent_of_the_mean_size": 0.6, "mean_absolute_difference_in_changes_between_members_as_percent_of_their_mean_size": 7.7}, "B2GP-PLYP-D3(BJ) against ωB97M-V": {"on_each_member's_sign": {"agree": 7, "disagree": 0}, "on_each_pair's_order": {"agree": 19, "disagree": 0, "too_close_to_tell": 2}, "mean_difference": 0.0129, "mean_absolute_difference_as_percent_of_the_mean_size": 0.4, "mean_absolute_difference_in_changes_between_members_as_percent_of_their_mean_size": 3.7}, "CCSD(T) against ωB97M-V": {"on_each_member's_sign": {"agree": 7, "disagree": 0}, "on_each_pair's_order": {"agree": 19, "disagree": 0, "too_close_to_tell": 2}, "mean_difference": -0.103, "mean_absolute_difference_as_percent_of_the_mean_size": 2.2, "mean_absolute_difference_in_changes_between_members_as_percent_of_their_mean_size": 6.2}}}]}